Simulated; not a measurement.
{"subject": "Diffusion of one Nb adatom on Cu(100)", "series": ["Adatoms on Cu(100), in which the adatom changes", "Nb adatoms on metals' fcc (100) faces, in which the substrate's metal changes"], "substrate": "The cell has Cu₈₀ and one adatom, in 10.07 × 10.07 Å at 90°, and is 22.6 Å high. It was cut from the fcc crystal (a = 3.561 Å in r²SCAN+rVV10), with close-packed rows along x, and its lowest 32 atoms are held. The clean slab was relaxed in each semilocal method, also from one random shake, which found nothing lower by over 0.02 eV. No other reconstruction was tried, whatever the real face does.", "method": {"r²SCAN+rVV10": "Plane-wave PAW in the DFT code, with a cutoff of 450 eV (the middle of a smooth one), 3 × 3 k-points centred on Γ, Gaussian smearing of 0.15 eV extrapolated to zero, and a dipole correction. Spin is collinear, with a free moment. Each site and saddle is converged to 0.03 eV/Å on DFT's own forces, and each saddle's DFT curvature along its path is negative or nearly zero, unless a doubt says otherwise. Forces had an SCF tolerance of 1e-6 eV an atom, which is looser than the default. Each energy had the default, and the program's search for lower electronic states.", "PBEsol": "Converged in the same way at its own lattice constant (+0.1%), with a cutoff of 420 eV. Its points began at r²SCAN+rVV10's, and it had no search of its own for other sites or paths.", "RPBE": "Converged in the same way at its own lattice constant (+3.2%), with a cutoff of 420 eV. Its points began at r²SCAN+rVV10's, and it had no search of its own for other sites or paths.", "search": "The learned potential PET-MAD-S v1.6.0 and then PET-OMat-S v1.0.0, corrected to this case's 22 r²SCAN+rVV10 points, proposed the structures. From 5 unlike places it found 1 site and traced 1 path between sites, and 3 exchanges with one surface atom, of which DFT followed the lowest if it came within about 0.6 eV of the hops. Every energy here is DFT's, but which sites a saddle joins, and the stability of each point in other directions, rest on that corrected potential.", "left_out": "The energies have no zero-point or thermal part, and no spin–orbit coupling. The cell is neutral, and the surface has no defects but those named."}, "known_errors": ["Against 87 measured barriers on flat faces, mostly of metals, r²SCAN+rVV10's median error is 26% (0.08 eV), more often too high than too low, which misses our mark of 20%. Between cases that share an adatom or a substrate and differ by over 0.1 eV, it has the right order in 169 of 186 pairs, with a mean error of 47% of the mean difference. The measurements have errors too, and those of different laboratories sometimes differ severalfold. On the 67 that all three have, the median errors are 25% in r²SCAN+rVV10, 26% in PBEsol and 19% in RPBE.", "Against 26 measured adsorption energies of metal atoms, nearly all on metals, r²SCAN+rVV10's median error is 26% (0.53 eV; always guessing the measured median gives 15%), and it binds too strongly in 21. That misses our mark of 10%.", "A harder search from other starts, begun on another potential, was made for 24 random cases of this sort. It changed none of 31 barriers by over 0.03 eV, and 2 more had a value in only one of the searches. Rearranged structures are only met by chance, and it met one over 0.1 eV below the usual search's lowest in 1 of those cases. In one its lowest site was 1.6 eV (20%) higher.", "In 15 random cases on flat metals, two more layers with a finer k-mesh and more vacuum changed barriers by a mean of 0.01 eV (2% of their mean size) and at most 0.03 eV, and adsorption energies by a mean of 0.04 eV (1% or less of their mean size) and at most 0.14 eV. In 1 case the larger cell gave no barrier. In one more the two cells' lowest sites were unlike structures, 2.8 eV apart.", "In 11 random cases on flat metals, a wider cell changed barriers by a mean of 0.01 eV (3% of their mean size) and at most 0.07 eV, and adsorption energies by a mean of 0.04 eV (1% of their mean size) and at most 0.11 eV. In one more the two cells' lowest sites were unlike structures, 1.1 eV apart."], "meanings": "An adsorption energy is from the clean slab and the free atom, and is negative where the atom binds. A barrier for hopping is the highest saddle on the lowest route that was found from the adatom's lowest site to a copy of it, less that site's energy. A structure counts as rearranged, and not as a site, if an atom of the slab has left its place, or if the adatom lies over 2 Å below where it would touch the slab from above (by covalent radii). In an exchange the adatom takes a surface atom's place, and that atom becomes the adatom. Its barrier also counts from the lowest site.", "energies_eV": {"barrier for hopping, in the easiest direction": {"r²SCAN+rVV10": 0.512, "PBEsol": 0.653, "RPBE": 0.527}, "barrier for exchange with a surface atom": {"r²SCAN+rVV10": 0.78, "PBEsol": 0.604, "RPBE": 0.549}, "adsorption energy": {"r²SCAN+rVV10": -3.722, "PBEsol": -4.395, "RPBE": -3.222}, "energy after an exchange, from the adatom's lowest site": {"r²SCAN+rVV10": -1.002}}, "agreement_between_methods": ["The barrier for hopping spans 0.141 eV among these 3 methods, or 25% of their mean size.", "The adsorption energy spans 1.173 eV among these 3 methods, or 31% of their mean size.", "Of the easiest hop and exchange, the easiest hop is lower in r²SCAN+rVV10 and RPBE, while exchange is lower in PBEsol.", "They agree on the sign of each energy that more than one of them gives."], "rates_per_second": {"about": "At 25, 100, 250 and 400 °C, for crossing one copy of that saddle from the site that its barrier counts from, by transition-state theory with no tunnelling or recrossing. Every method takes r²SCAN+rVV10's prefactors, which treat the adatom alone, on a held slab, as a quantum harmonic oscillator. The prefactors haven't been checked against measurements, and an error of 0.1 eV in a barrier changes a rate 49-fold at 25 °C and 5.6-fold at 400 °C.", "hopping, in the easiest direction": {"prefactor": "3.0e12, 3.0e12, 3.0e12, 3.0e12 (from vibrations of 3.1, 3.1 and 4.4 THz at the site, and 3.0 and 4.6 THz across the saddle)", "r²SCAN+rVV10": "6.6e3, 3.6e5, 3.5e7, 4.3e8", "PBEsol": "2.7e1, 4.5e3, 1.5e6, 3.8e7", "RPBE": "3.7e3, 2.3e5, 2.5e7, 3.4e8", "fastest_over_slowest": "2.4e2, 80, 23, 11"}, "exchange with a surface atom": {"prefactor": "3.0e12, 3.0e12, 3.0e12, 3.0e12 (assumed to be that for hopping in the easiest direction, so these rates may be tenfold off or more)", "r²SCAN+rVV10": "1.9e-1, 8.7e1, 9.1e4, 4.3e6", "PBEsol": "1.8e2, 2.1e4, 4.5e6, 8.9e7", "RPBE": "1.6e3, 1.1e5, 1.5e7, 2.3e8", "fastest_over_slowest": "8.0e3, 1.3e3, 1.7e2, 54"}}, "routes_in_r²SCAN+rVV10": {"barrier for hopping, in the easiest direction": "Routes of this height span the whole plane. On the corrected potential one of them has 1 move, of 2.5 Å, and advances by (0.0, 2.5) Å.", "barrier for exchange with a surface atom": "On the corrected potential the Cu atom that is pushed out ends 3.8 Å from where the adatom was."}, "sites_and_saddles_in_r²SCAN+rVV10": {"lowest site": {"place": "a fourfold hollow", "nearest_neighbours_A": "2 Cu at 2.52, 2 Cu at 2.53", "height_over_the_clean_slab's_outermost_atom_A": 1.75, "most_displaced_atom_of_the_slab": "Cu, by 0.06 Å", "adatom's_Bader_charge_e": 0.66, "adatom's_Hirshfeld_moment_muB": 2.4, "cell's_moment_muB": 3.05, "change_in_the_work_function_eV": -0.71, "atoms_around_the_adatom_A": "Nb 0.00 0.00 0.00; Cu 1.28 1.30 -1.74; Cu 1.28 -1.30 -1.73; Cu -1.32 1.29 -1.73; Cu -1.31 -1.30 -1.72; Cu -0.02 0.00 -3.47"}, "saddle of the hop": {"energy_over_the_lowest_site_eV": 0.512, "place": "a bridge", "nearest_neighbours_A": "2 Cu at 2.41", "height_over_the_clean_slab's_outermost_atom_A": 1.85, "most_displaced_atom_of_the_slab": "Cu, by 0.18 Å", "adatom's_Bader_charge_e": 0.61, "adatom's_Hirshfeld_moment_muB": 2.8, "cell's_moment_muB": 3.37, "change_in_the_work_function_eV": -0.74, "adatom's_rough_share_of_the_motion_along_the_path": 0.92, "atoms_around_the_adatom_A": "Nb 0.00 0.00 0.00; Cu -1.36 0.00 -1.99; Cu 1.37 0.00 -1.99; Cu -1.24 2.45 -1.77; Cu -1.24 -2.45 -1.77; Cu 1.25 -2.45 -1.77; Cu 1.25 2.45 -1.77; Cu 0.00 1.27 -3.62; Cu 0.00 -1.28 -3.62"}, "saddle of the exchange": {"energy_over_the_lowest_site_eV": 0.78, "nearest_neighbours_A": "3 Cu at 2.43, 1 Cu at 2.62", "height_over_the_clean_slab's_outermost_atom_A": 1.28, "most_displaced_atom_of_the_slab": "Cu, by 1.41 Å, with its neighbours 2 Cu at 2.26, 1 Nb at 2.43, 1 Cu at 2.49, 1 Cu at 2.53 Å", "adatom's_Bader_charge_e": 0.83, "adatom's_Hirshfeld_moment_muB": 1.79, "cell's_moment_muB": 2.21, "change_in_the_work_function_eV": -0.32, "adatom's_rough_share_of_the_motion_along_the_path": 0.29, "atoms_around_the_adatom_A": "Nb 0.00 0.00 0.00; Cu -1.68 -1.68 -0.47; Cu -0.97 1.80 -1.32; Cu 1.80 -0.97 -1.32; Cu 1.63 1.63 -1.25; Cu 0.34 0.33 -2.91; Cu -2.14 0.38 -2.96; Cu 0.39 -2.14 -2.96; Cu -0.73 -3.57 -1.27; Cu -3.57 -0.73 -1.27; Cu -3.42 1.71 -1.28; Cu 1.71 -3.42 -1.28; Cu -2.10 -2.10 -2.93"}, "end of the exchange": {"energy_over_the_lowest_site_eV": -1.002, "nearest_neighbours_A": "1 Cu at 2.54, 2 Cu at 2.58, 2 Cu at 2.64, 1 Cu at 2.65, 2 Cu at 2.67, 1 Cu at 2.73", "height_over_the_clean_slab's_outermost_atom_A": 0.29, "most_displaced_atom_of_the_slab": "Cu, by 2.64 Å, with its neighbours 1 Cu at 2.37, 1 Cu at 2.44, 1 Cu at 2.45, 1 Nb at 2.54 Å", "place": "in the place of the atom that it pushed out", "adatom's_Bader_charge_e": 1.03, "adatom's_Hirshfeld_moment_muB": 0.95, "cell's_moment_muB": 1.45, "change_in_the_work_function_eV": -0.15, "atoms_around_the_adatom_A": "Nb 0.00 0.00 0.00; Cu -1.48 -1.48 1.43; Cu -0.07 2.56 -0.29; Cu 2.56 -0.08 -0.29; Cu -2.63 -0.09 -0.22; Cu -0.09 -2.63 -0.22; Cu 1.20 1.20 -2.04; Cu -1.32 1.18 -2.00; Cu 1.18 -1.32 -2.00; Cu -1.31 -1.32 -2.00; Cu 2.41 2.41 -0.27; Cu -2.56 2.41 -0.26; Cu 2.42 -2.56 -0.26; Cu -2.63 -2.63 -0.29; Cu -0.06 -0.07 -3.81"}}, "clean_surface": {"work_function_eV": {"r²SCAN+rVV10": 4.6, "PBEsol": 4.63, "RPBE": 4.31}, "top_layer's_d_band_centre_from_the_Fermi_level_eV": {"r²SCAN+rVV10": {"Cu": -2.51}}}, "free_atom": {"moment_muB": {"r²SCAN+rVV10": 5.0, "PBEsol": 5.0, "RPBE": 5.0}, "has_fractional_occupations_in": ["PBEsol"]}, "run_times": ["r²SCAN+rVV10 relaxation of a bulk metal in the DFT code (1 atoms): 8 s on 8 vCPUs (AMD EPYC).", "r²SCAN+rVV10 relaxation of a clean slab (80 atoms): 375 s on 16 vCPUs (AMD EPYC).", "search for sites and paths on the learned potential PET-MAD-S v1.6.0 (81 atoms): 192 s on 8 vCPUs (AMD EPYC).", "r²SCAN+rVV10 single points that steer the search in the DFT code, 6 runs (81 atoms): 245 to 569 s each on 16 vCPUs (AMD EPYC 9755, Intel Xeon, Intel Xeon 6975P-C).", "search for sites and paths on the learned potential PET-OMat-S v1.0.0, corrected to the DFT points so far, 3 runs (81 atoms): 147 to 391 s each on 8 vCPUs (AMD EPYC).", "r²SCAN+rVV10 points that settle a minimum, and its search for lower states, in the DFT code, 2 runs (81 atoms): 469 to 2,286 s each on 16 vCPUs (Intel Xeon).", "r²SCAN+rVV10 points that settle a saddle, and its search for lower states, in the DFT code, 2 runs (81 atoms): 887 to 2,088 s each on 16 vCPUs (Intel Xeon).", "r²SCAN+rVV10 single point of a clean slab, with the search for lower states, in the DFT code (80 atoms): 395 s on 16 vCPUs (AMD EPYC).", "r²SCAN+rVV10 states of a free atom in the DFT code (1 atoms): 89 s on 8 vCPUs (AMD EPYC).", "r²SCAN+rVV10 single points for the adatom's vibrations in the DFT code, 2 runs (81 atoms): 1,011 to 1,806 s each on 16 vCPUs (AMD EPYC, Intel Xeon).", "PBEsol relaxation of a bulk metal in the DFT code (1 atoms): 7 s on 8 vCPUs (AMD EPYC).", "PBEsol relaxation of a clean slab, 2 runs (80 atoms): 21 to 191 s each on 16 vCPUs (AMD EPYC).", "PBEsol single point of a clean slab, with the search for lower states, in the DFT code (80 atoms): 195 s on 16 vCPUs (AMD EPYC).", "PBEsol states of a free atom in the DFT code (1 atoms): 28 s on 8 vCPUs (AMD EPYC).", "PBEsol points that settle a minimum, and its search for lower states, in the DFT code (81 atoms): 423 s on 16 vCPUs (AMD EPYC).", "PBEsol points that settle a saddle, and its search for lower states, in the DFT code, 2 runs (81 atoms): 1,086 to 1,327 s each on 16 vCPUs (AMD EPYC, Intel Xeon).", "RPBE relaxation of a bulk metal in the DFT code (1 atoms): 6 s on 8 vCPUs (AMD EPYC).", "RPBE relaxation of a clean slab, 2 runs (80 atoms): 19 to 221 s each on 16 vCPUs (AMD EPYC).", "RPBE single point of a clean slab, with the search for lower states, in the DFT code (80 atoms): 235 s on 16 vCPUs (AMD EPYC).", "RPBE states of a free atom in the DFT code (1 atoms): 17 s on 8 vCPUs (AMD EPYC).", "RPBE points that settle a minimum, and its search for lower states, in the DFT code (81 atoms): 666 s on 16 vCPUs (Intel Xeon).", "RPBE points that settle a saddle, and its search for lower states, in the DFT code, 2 runs (81 atoms): 401 to 491 s each on 16 vCPUs (Intel Xeon)."]}